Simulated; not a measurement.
{"property": "adsorption energy", "adsorbate": "SiH3(NSi2H6)", "adsorbate_name": "trisilylamine", "adsorbate_formula": "H9NSi3", "surface": "dried amorphous SiO₂, with strained, exposed Si and 1.4 free OH per nm²", "series": ["Adsorption of the monoaminosilanes on dried amorphous SiO₂, with strained, exposed Si and 1.4 free OH per nm², changing the amino group", "Adsorption of SiH3(NSi2H6) on amorphous SiO₂, changing how the surface is ended"], "definition": "The energy of the slab with one adsorbate, less those of the relaxed clean slab and the free adsorbate, so that a negative one means binding. It has no zero-point, thermal or spin–orbit term.", "method": "Plane-wave PAW DFT, with a dipole correction and Gaussian smearing of 0.01 eV, extrapolated to none. r²SCAN+rVV10 relaxed the slabs at a cutoff of 570 eV with the Γ point. rev-vdW-DF2, RPBE-D3, HSE06-D3 and ωB97M-V are self-consistent single points on those structures, at 510 eV (570 for ωB97M-V). D3 is the dftd3 library's, with zero damping for RPBE and Becke–Johnson damping for HSE06. The free adsorbate is in a box, at Γ, relaxed from a conformer that the learned potential OrbMol chose. The DFT code's cutoffs are the middle of a smooth edge, and its single points have its search for lower electronic states. The slab's runs have no spin, and that with the adsorbate was tested for a magnetic state.", "slab": "The slab was cut from a glass that the learned potential PET-MAD-S 1.6 quenched from the melt, and that r²SCAN+rVV10 relaxed to zero stress. Its lower part is held, and the cut bonds there are capped with H or OH. That potential chose which silanols to condense, and annealed the top, and r²SCAN+rVV10 then chose among several forms. Its cell has 58 O, 29 Si and 8 H, and one adsorbate on one side, which is 0.69 per nm².", "search": "The learned potential PET-MAD with D3 and another learned potential proposed poses from 240 starts and 48 further moves. DFT took a few steps in 12 trials, and went on to relax 5. The search was for the whole molecule, and didn't look for its reactions, whose products may lie much lower. Starts were put in contact, so a barrier may lie between the gas and a structure here.", "known_errors": "Against 14 measured energies of small molecules on hydroxylated silica, r²SCAN+rVV10 failed our check. It missed them by 0.51 eV on average (95% of their mean), mostly binding too strongly, and changes between like cases by 0.30 eV (326%). The other methods' errors in the energies were 83% in rev-vdW-DF2, 78% in RPBE-D3, 101% in HSE06-D3 and 93% in ωB97M-V. All but one of those cases set a powder against the best site of a small patch of glass, which has deep hollows and strained Si. They leave out additions across a Si–O bond, by a rule made after the first results. On quartz, the one crystal, r²SCAN+rVV10's error was 5%. None of those adsorbates had Si. In 76 adsorptions of molecules on silicon and, less often, its oxide and nitride, mostly weak ones, the mean differences from our values corrected to CCSD(T) were 8% (0.05 eV) for r²SCAN+rVV10, 10% for rev-vdW-DF2, 12% for ωB97M-V, 15% for RPBE-D3 and 17% for HSE06-D3. In 70 random cases, two searches that were at least as thorough as this one differed by over 0.05 eV in five (by up to 1.2 eV, or about 50%), and in a sixth only one of them found a minimum with the molecule whole. So a lower structure is missed in a few per cent or more. In 25 cases, 1.3 to 2 times the area moved the energy by 0.02 eV on average (1%), and 0.19 at most. In 27 cases on nine crystalline faces, a slab half as thick again moved it by 0.01 eV on average (1%) and 0.08 at most, but on rutile TiO₂(110) the thickness moved it by up to 0.3 eV (12%). ", "notes": ["This is one patch of 1.5 nm² of one glass, whose sites differ from each other and from other patches'. It has strained small rings, and hollows about 5 Å deep. Its two silanols are a vicinal pair, with no hydrogen bond. One top Si is strongly flattened, and may be unusually reactive.", "The energies here count from a higher, metastable form."], "lower_product_from_another_start": {"about": "So in r²SCAN+rVV10 the whole adsorbate is at best metastable. The barrier to this wasn't calculated and may be high, and other products may lie lower.", "binding": "It is split into H6NSi2 (bonded to the surface's Si) and SiH3 (bonded to the surface's O). Within the adsorbate 1 Si–N bond opened. Within the slab 1 Si–O bond opened."}, "in_r²SCAN+rVV10": {"geometry": {"about": "A bond here is a distance within 0.4 Å of the sum of two covalent radii, or 0.3 Å with H.", "binding": "Its N is bonded to 1 Si of the surface.", "bonds_to_the_surface": {"adsorbate N (which had bonds to 3 Si) to surface Si (which had bonds to 4 O)": {"ang": [1.9], "bond_index_ICOBI": [0.55]}}, "height_of_its_lowest_N_over_the_outermost_O_ang": 0.46, "its_most_changed_bonds_free_and_adsorbed_ang": {"Si–N": [[1.733, 1.836], [1.733, 1.828], [1.733, 1.823]], "Si–H": [[1.484, 1.467], [1.485, 1.471], [1.484, 1.472], [1.484, 1.475]]}, "angles_free_and_adsorbed_deg": {"at its bonded N": [[120.0, 120.0, 120.0], [106.4, 108.5, 110.7]]}, "largest_move_in_the_slab_but_for_H_ang": {"O": 0.41}, "shortest_distance_to_its_periodic_images_ang": 6.98}, "parts_of_the_energy_eV": {"straining_the_slab": 1.07, "straining_the_adsorbate": 0.68, "joining_the_two_in_those_shapes": -2.98}, "rVV10's_term_within_the_whole_eV": -0.43, "bader_charges_e": {"net_on_the_adsorbate's_atoms": 0.06, "at_its_closest_bonds_before_and_after": {"adsorbate N (which had bonds to 3 Si)": [-2.41, -2.41], "surface Si (which had bonds to 4 O)": [3.31, 3.31]}}, "dipole_of_the_free_adsorbate_debye": 0.01, "shift_of_the_vacuum_level_on_adsorption_eV": -0.69, "other_relaxed_structures": [{"binding": "Its N is bonded to 1 Si of the surface.", "closest_bonds": ["adsorbate N (which had bonds to 3 Si) to surface Si (which had bonds to 4 O), 1.90 Å"], "energy_from_the_same_zero_eV": -1.2}], "structure": {"about": "In Å, from the slab's nearest atom, with z along the outward normal.", "cell_ang": [[12.048, 0.0, 0.0], [-0.184, 12.041, 0.0], [0.0, 0.0, 31.0]], "adsorbate": ["Si -0.18 -1.71 2.51", "H -0.14 -2.82 1.56", "H -1.53 -1.31 2.95", "H 0.66 -2.00 3.71", "Si 0.16 1.23 2.81", "N 0.61 -0.22 1.79", "Si 2.41 -0.51 1.82", "H -1.28 1.42 2.99", "H 0.69 0.83 4.14", "H 0.93 2.40 2.36", "H 3.04 0.23 0.72", "H 2.86 0.02 3.13", "H 2.63 -1.96 1.77"], "nearest_atoms_of_the_slab": ["Si 0.00 0.00 0.00", "H 2.35 3.93 1.55", "O -0.74 1.50 0.51", "O 0.98 -1.37 -0.46", "O 0.99 0.98 -0.96", "O -1.53 -0.82 0.10", "O 3.15 -0.65 -1.95", "O 2.86 -4.72 0.93", "O 3.10 -3.03 -0.96", "Si 4.02 -3.97 -0.01", "Si -2.09 2.29 0.17", "O 5.27 -2.98 0.48", "O 2.74 4.80 1.48", "Si 2.13 -1.84 -1.52", "O -3.26 1.12 0.46", "O -1.81 3.79 0.81", "O -1.83 -5.64 1.16", "O 5.64 -0.89 -1.12", "Si 4.67 -0.20 -2.23", "O 4.75 1.44 -2.14", "Si -3.14 -0.44 -0.10", "O 0.36 5.60 0.70", "O -4.38 -1.37 0.50", "H -2.79 -5.64 1.09"]}}, "orbital_levels_from_the_vacuum_eV": {"about": "A thin slab's edges differ from a thick crystal's, and may be those of either face. An empty level within 1.2 eV of the vacuum is left out.", "r²SCAN+rVV10": {"clean_slab_over_the_whole_zone": {"highest_filled": -8.0, "lowest_empty": -2.19}, "free_adsorbate": {"highest_filled": -6.68}, "with_the_adsorbate_on_the_mesh": {"highest_filled": -7.04, "lowest_empty": -1.56, "shares_of_those_on_the_adsorbate": [0.03, 0.85]}}, "HSE06": {"clean_slab_over_the_whole_zone": {"highest_filled": -8.93, "lowest_empty": -2.01}, "free_adsorbate": {"highest_filled": -7.3}, "with_the_adsorbate_on_the_mesh": {"highest_filled": -7.9, "lowest_empty": -1.35, "shares_of_those_on_the_adsorbate": [0.05, 0.69]}}}, "runs_below": "They are those on the slab with its adsorbate, and any that ran out of memory. The references' had like inputs, and are left out with their warnings. The first steps were stopped after six on purpose, which the DFT code can call a failure.", "run_times": ["relaxations with a learned potential, and not DFT (108 atoms): 33 s on one shared H100.", "search for poses with the learned potential PET-MAD-S 1.6.0 and D3 (108 atoms): 1,186 s on 16 vCPUs (AMD EPYC).", "r²SCAN+rVV10 first steps from several poses in the DFT code, 4 runs (108 atoms): 104 to 482 s each on 8 vCPUs (AMD EPYC, Intel Xeon).", "r²SCAN+rVV10 relaxation, 5 runs (108 atoms): 47 to 410 s each on 8 vCPUs (AMD EPYC, Intel Xeon).", "r²SCAN+rVV10 single point, 3 runs (108 atoms): 124 to 230 s each on 8 vCPUs (AMD EPYC, Intel Xeon).", "rev-vdW-DF2 and RPBE single points, 2 runs (108 atoms): 27 to 49 s each on 8 vCPUs (AMD EPYC, Intel Xeon).", "HSE06 single point, 2 runs (108 atoms): 235 to 740 s each on 8 vCPUs (AMD EPYC, Intel Xeon).", "run in the DFT code that needed more memory: 583 s on 8 vCPUs (AMD EPYC).", "ωB97M-V single point (108 atoms): 375 s on 16 vCPUs (AMD EPYC).", "ωB97M-V single point (108 atoms): 585 s on 8 vCPUs (AMD EPYC)."]}